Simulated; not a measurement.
{"formula": "La2Rh5Ga4", "space_group": "Fmmm", "property": "optical response and colour of a metal", "method": {"name": "r²SCAN", "program": "dft", "known_error": "In our tests on 21 metals, its reflectance near 633 nm missed the measured one by 4 percentage points in the median, but by 19 to 28 in copper, TiN and AuAl₂, and in an earlier test by 38 in VN."}, "notes": ["The spectrum is that of independent particles, without local fields or spin–orbit coupling. The free electrons' damping isn't calculated, but taken as 0.1 eV. The transitions between bands are smeared by 0.1 eV, and their lifetimes, which would smooth peaks and dips, are left out.", "A reflectance is a flat surface's at normal incidence, and the colour is that of its mirror reflection in daylight. They and ε are means over polarisations. The film is free-standing and has that mean ε, and the sunlight is AM1.5G. The sphere is far smaller than the wavelength, and a value for a range is a mean over photon energy.", "r²SCAN misplaces the f levels of La, so the transitions from or to them are unreliable.", "The lowest plasmon is taken as the first energy at which ε₁ rises through zero with an ε₂ under 2, or under 5 if that zero is sharp. The strongest peak of energy loss can lie far higher. Over 8 eV ε₁ often grazes zero, so the plasmon can be many eV wide, and another zero could have counted. Its energy hasn't been tested against measurement."], "structure": {"cell": {"a": 5.783, "b": 9.692, "c": 14.59}, "sites": [["La", "8i", 0, 0, 0.3732], ["Rh", "4a", 0, 0, 0], ["Rh", "8e", 0.25, 0.25, 0], ["Rh", "8f", 0.25, 0.25, 0.25], ["Ga", "16m", 0, 0.1585, 0.1298]], "relaxed_in": "r²SCAN", "starting_structure": "a calculated one from the Alexandria database"}, "values": {"unscreened_plasma_energy_of_free_electrons_eV": 3.23, "least_unscreened_plasma_energy_over_polarisations_eV": 2.03, "polarisation_of_plasmon_and_onset": "along c", "lowest_plasmon_eV": 12.27, "interband_onset_eV": null, "reflectance_percent": {"450 nm": 51, "550 nm": 52, "633 nm": 56, "650 nm": 57}, "permittivity_at_633_nm": {"ε1": -1.3, "ε2": 17}, "interband_ε2": {"0.5 eV": 87, "0.75 eV": 73, "1 eV": 35, "1.25 eV": 25, "1.5 eV": 20, "2 eV": 16, "3 eV": 10, "5 eV": 7.0}, "plasmonic_quality_−ε1/ε2_at_633_nm": 0.08, "colour_CIELAB": {"L*": 78, "a*": 2, "b*": 2, "C*": 3}, "sunlight_absorbed_by_an_opaque_piece_percent": 41, "daylight_through_a_10_nm_film_percent": 28, "width_of_hyperbolic_range_eV": 0.0, "absorption_of_a_small_sphere_in_water_um2_per_um3": {"400 to 700 nm": 19, "700 to 1350 nm": 4.5}, "mean_interband_ε2_from_800_to_2500_nm": 47}, "ground_state": {"method": "r²SCAN", "program": "dft", "energy_above_hull_meV_per_atom": 35, "magnetic_order": "none"}, "notes_on_the_results": {"notes": ["The free electrons' plasma energy is 3.23 eV (2.0 along a, 2.3 along b and 4.7 along c). The plasmon is given for light polarised along c, where the crystal conducts best. That polarisation's ε₁ first rises through zero at 0.42 eV, but with an ε₂ of 142 that is too damped to count as a plasmon. The lowest zero that is sharp, or has little loss, is the plasmon at 12.27 eV.", "Up to 8 eV, the mean ε₂ of the transitions between bands has a local peak of 99 at 0.6 eV. For light polarised along c, the ε₂ of the transitions between bands is already over 1 at 0.3 eV, the lowest energy that is looked at, so no onset is given. A clear window, in which it stays under 1 just above the plasmon, is looked for only where the plasmon lies under 5 eV.", "At 633 nm, by axis, ε is 2.2 + 21i along a, 2.9 + 19i along b and −9.0 + 10i along c. Depending on the polarisation, it reflects 53% along a, 50% along b and 66% along c, a contrast of 15 points by the unrounded values.", "The absorption of a small sphere of it in water has no strong, clear peak between 0.5 and 5 eV, but rises to 63 μm² per μm³ by 5 eV. The sphere's plasmon needs ε₁ near −3.5 and a small ε₂.", "From 0.59 eV to 2.61 eV, ε₁ is negative for one polarisation and positive for another, and that is the widest of several such stretches. But to count as hyperbolic it has to be larger in size than ε₂ in both, and no such range is 0.05 eV wide. Within that stretch it comes nearest at 0.96 eV, where ε is 11 + 28i along a, 9.5 + 33i along b and −83 + 55i along c."]}, "run_times": {"this_property": ["r²SCAN single point with independent-particle optics (11 atoms, 300 k-points, 150-point k-mesh for the optics, 189 bands, k·p interpolation between the k-points): 3.5 min on 4 vCPUs (AMD EPYC)."]}}